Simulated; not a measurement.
{"formula": "MgV3O7", "space_group": "Pnma", "property": "relaxed structure and formation energy", "method": {"name": "r²SCAN+U (U = 1 eV on V)", "program": "dft", "known_error": "On oxides and halides with a U in our tests, it missed measured formation enthalpies by 0.03 eV per atom and volumes by 1% on average. Its competing phases and elements may have used any of our builds. Put on one zero, their energies agreed within 0.13 meV per atom in nine of ten, but about one magnetic run in fifty ended in another state."}, "notes": ["A learned potential took the relaxation's first steps, and DFT finished it. No distortion of lower symmetry was looked for, except any that an order of spins or orbitals brings, so the crystal may be unstable against one.", "The hull is built from a list of measured and predicted phases of these elements, in the same method. Most of those were relaxed by a learned potential and then loosely by DFT, which in a few left the potential's cell as it was.", "The energies of the metals with a U, and of O₂, F₂ and Cl₂, each have a shift that is fitted to measured formation enthalpies.", "A label such as V1 counts that element's sites, in the structure's order.", "The formation energy is relative to hcp Mg, V's fitted energy and O₂'s fitted energy.", "In our tests on six oxides and oxyhalides of Ti or V with one d electron, the gap in r²SCAN with a U was 0.1 to 0.7 eV too narrow in three, but about 0.8 too wide in the three whose measured gaps are only 0.1 to 0.2 eV.", "r²SCAN+U can choose the wrong magnetic order, or give one to a crystal that really has none.", "A U can give moments to a compound with one d electron that really has none, as it does the metal SrVO₃, and VO₂, whose ions really pair."], "caution": "Some of these results are doubtful; see the notes after them.", "structure": {"cell": {"a": 9.985, "b": 10.062, "c": 5.241}, "sites": [["Mg", "4c", 0.0822, 0.25, 0.1583], ["V", "4c", 0.2869, 0.25, 0.7026], ["V", "8d", 0.1813, 0.5265, 0.7124], ["O", "4c", 0.4492, 0.25, 0.68], ["O", "8d", 0.0329, 0.5923, 0.7267], ["O", "8d", 0.2144, 0.121, 0.9522], ["O", "8d", 0.2158, 0.1188, 0.4698]], "relaxed_in": "r²SCAN+U (U = 1 eV on V)", "before_relaxation": {"source": "a calculated one from the Alexandria database", "space_group": "Pnma", "cell": {"a": 10.197, "b": 10.252, "c": 5.374}, "sites": [["Mg", "4c", 0.0694, 0.25, 0.1313], ["V", "4c", 0.2821, 0.25, 0.7092], ["V", "8d", 0.1841, 0.5285, 0.719], ["O", "4c", 0.4454, 0.25, 0.6869], ["O", "8d", 0.0353, 0.5959, 0.7289], ["O", "8d", 0.2103, 0.1212, 0.9576], ["O", "8d", 0.2164, 0.1163, 0.4819]]}}, "values": {"formation_energy_eV_per_atom": -2.571, "energy_above_hull_meV_per_atom": 30, "band_gap_eV": 2.23, "gap_is_direct": true, "least_direct_gap_eV": 2.23, "density_g_per_cm3": 3.65, "volume_Å3_per_atom": 11.97, "magnetic_order": "antiferromagnetic", "kind_of_order_is_decided_in_this_method": false, "net_moment_μB_per_formula_unit": 0.0, "dimensions_of_bonding": 3, "is_polar": false, "nearest_neighbours_Å": {"V–O": 1.62, "Mg–O": 2.05}, "neighbours": {"Mg": "7 O (5 at 2.05 to 2.22 and 2 at 2.49 Å)", "V1 and V2": "5 O (1 at 1.62 and 4 at 1.93 to 1.98 Å) [VO₅ square pyramid]", "O1 and O2": "1 V at 1.62 Å and 1 Mg at 2.05 to 2.22 Å", "O3": "3 V (1 at 1.96, 1 at 1.97 and 1 at 1.98 Å) and 1 Mg at 2.14 Å", "O4": "3 V (2 at 1.93 and 1 at 1.97 Å) and 1 Mg at 2.49 Å"}, "shortest_distances_of_other_pairs_Å": {"V–V": 2.98, "Mg–V": 3.14}, "lowest_mixture_of_other_formulas": [{"formula": "V5O9", "space_group": "P1", "share_of_atoms": 0.424, "formation_energy_eV_per_atom": -2.499, "structure_is_from": "the Materials Project"}, {"formula": "Mg3V2O8", "space_group": "Cmce", "share_of_atoms": 0.394, "formation_energy_eV_per_atom": -2.774, "structure_is_from": "the Materials Project"}, {"formula": "VO2", "space_group": "P2_1/c", "share_of_atoms": 0.182, "formation_energy_eV_per_atom": -2.465, "structure_is_from": "our own calculations"}], "energy_above_that_mixture_meV_per_atom": 30}, "notes_on_the_results": {"notes": ["Through its 7 O, Mg shares edges with 4 V, and corners with 7 V. Through its 5 O, V1 shares edges with 2 Mg and 2 V, and corners with 1 Mg and 4 V (V–O–V 125 to 126°). Through its 5 O, V2 shares edges with 1 Mg and 3 V, and corners with 3 Mg and 2 V (V–O–V 125 to 126°).", "Another structure of this formula, one built by analogy with a form of SrV₃O₇, in space group Pmmn, lies 2 meV per atom above the crystal, which counts as a tie, and has nearly the same volume.", "The magnetic order is undecided, since the lowest states are too close to rank with confidence.", "Occupations of the d shells' natural orbitals, out of 1 for each spin, with U = 1 eV on V: V1, majority 0.98, 0.36, 0.30, 0.28, 0.25 and minority 0.30, 0.25, 0.24, 0.23, 0.08; V2, majority 0.98, 0.36, 0.31, 0.28, 0.24 and minority 0.30, 0.25, 0.23 × 2, 0.08.", "The electrons with a U may settle in several states, and this is the lowest that a search found in this cell.", "The band gap is direct, at a point near k = (0.5, 0.01, 0.24). The conduction bands are as low at the zone-boundary point k = (0.5, 0.5, 0.5), to within 0.01 eV. Here k is in the reciprocal axes of the conventional cell."]}, "run_times": {"relaxation_and_ground_state": ["The learned potential PET-OMat, first guess at the structure, which DFT may not use (44 atoms): 8 s on 4 vCPUs (AMD EPYC).", "r²SCAN+U single point, 4 runs (44 atoms): from 22 s (24 k-points, light settings) to 55 s (12 k-points, spin-polarised, light settings) on 4 vCPUs, summing to 2.6 min.", "r²SCAN+U single point, 59 runs (spin-polarised): from 12 s (44 atoms, 12 k-points, light settings) to 74 s (44 atoms, 72 k-points) on 16 vCPUs, summing to 27 min.", "r²SCAN+U single point (44 atoms, 72 k-points, spin-polarised): 5 s on one H100 GPU.", "r²SCAN+U search for the lowest filling of the orbitals (44 atoms, 4 k-points, spin-polarised, light settings): 11 s on 16 vCPUs (AMD EPYC).", "r²SCAN+U search for the lowest filling of the orbitals (44 atoms, 4 k-points, spin-polarised, light settings): 59 s on 4 vCPUs (Intel Xeon Platinum 8488C).", "r²SCAN+U relaxation, 4 runs (44 atoms, spin-polarised): from 42 s (24 k-points, 8 steps) to 2.0 min (72 k-points, 5 steps) on 16 vCPUs, summing to 4.9 min.", "r²SCAN+U relaxation (44 atoms, 72 k-points, spin-polarised, 5 steps): 6 s on one H100 GPU.", "r²SCAN+U single point with band energies, 2 runs (44 atoms, 72 k-points, spin-polarised): 58 s (bands at 24 k-points) and 1.8 min (bands at 72 k-points) on 16 vCPUs (AMD EPYC).", "r²SCAN+U single point with band energies (44 atoms, 72 k-points, bands at 59 k-points, spin-polarised): 7 s on one H100 GPU.", "Together these used 9.6 vCPU-hours and 18 s of an H100."]}}